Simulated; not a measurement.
{"formula": "VNi3", "space_group": "I4/mmm", "property": "relaxed structure and formation energy", "method": {"name": "r²SCAN", "program": "dft", "known_error": "On alloys and other crystals with few anions or none in our tests, it missed measured formation enthalpies by 0.05 eV per atom and volumes by 1.5% on average."}, "notes": ["A learned potential took the relaxation's first steps, and DFT finished it. No distortion of lower symmetry was looked for, except any that an order of spins or orbitals brings, so the crystal may be unstable against one.", "The hull is built from a list of measured and predicted phases of these elements, in the same method. Most of those were relaxed by a learned potential and then loosely by DFT, which in a few left the potential's cell as it was.", "In our tests the cohesive energies of 22 transition metals missed by 0.4 eV per atom on average, and a compound carries its elements' errors in proportion.", "The states at the Fermi level are averaged over about 0.1 eV.", "A label such as Ni1 counts that element's sites, in the structure's order.", "The formation energy is relative to bcc V and ferromagnetic fcc Ni."], "values": {"formation_energy_eV_per_atom": -0.223, "energy_above_hull_meV_per_atom": 0, "cohesive_energy_eV_per_atom": 4.88, "band_gap_eV": 0.0, "states_at_fermi_level_per_eV_per_atom": 0.55, "unenhanced_sommerfeld_coefficient_mJ_per_K2_per_mol_of_atoms": 1.3, "density_g_per_cm3": 8.68, "volume_Å3_per_atom": 10.85, "magnetic_order": "none", "dimensions_of_bonding": 3, "is_polar": false, "nearest_neighbours_Å": {"Ni–Ni": 2.47, "V–Ni": 2.47}, "neighbours": {"V": "12 Ni (4 at 2.47 and 8 at 2.49 Å) [cuboctahedron]", "Ni1": "4 V at 2.47 Å and 8 Ni at 2.49 Å [cuboctahedron]", "Ni2": "8 Ni (4 at 2.47 and 4 at 2.49 Å) and 4 V at 2.49 Å [cuboctahedron]"}, "shortest_distances_of_other_pairs_Å": {"V–V": 3.49}, "lowest_mixture_of_other_formulas": [{"formula": "VNi5", "space_group": "C2/m", "share_of_atoms": 0.5, "formation_energy_eV_per_atom": -0.127, "structure_is_from": "Alexandria"}, {"formula": "VNi2", "space_group": "Immm", "share_of_atoms": 0.5, "formation_energy_eV_per_atom": -0.226, "structure_is_from": "the Materials Project"}], "energy_above_that_mixture_meV_per_atom": -47}, "measured": ["Measured at an unlisted temperature: a = 3.540 Å and c = 7.220 Å (High Temp. Alloys: Theory Des., Conf. Proc., page 115, 1984; COD 1537762). The relaxed volume is 4.0% smaller.", "The measured temperature of disordering is 1318 K (quoted by Wolverton and Zunger, Physical Review B, 1995).", "Measured: volume 11.14 Å³/atom (diffraction).", "Measured: volume 11.31 Å³/atom (diffraction)."], "structure": {"cell": {"a": 3.49, "c": 7.131}, "sites": [["V", "2a", 0, 0, 0], ["Ni", "2b", 0, 0, 0.5], ["Ni", "4d", 0, 0.5, 0.25]], "relaxed_in": "r²SCAN", "before_relaxation": {"source": "a measured one from the Crystallography Open Database", "space_group": "I4/mmm", "cell": {"a": 3.54, "c": 7.22}, "sites": [["V", "2a", 0, 0, 0], ["Ni", "2b", 0, 0, 0.5], ["Ni", "4d", 0, 0.5, 0.25]]}}, "notes_on_the_results": {"notes": ["Another structure of this formula, one built by analogy with a form of TaNi₃, in space group P2_1/m, lies 1 meV per atom above the crystal, which counts as a tie, and has nearly the same volume.", "The relaxed crystal is itself among the listed phases, one from the Materials Project, and the Materials Project or the COD lists a sample in its space group.", "No lower state came from starting with parallel or opposed spins."]}, "run_times": {"relaxation_and_ground_state": ["r²SCAN single point, 9 runs: from 3 s (4 atoms, 10×10×10 k-mesh, light settings) to 58 s (8 atoms, 432 k-points, spin-polarised, light settings) on 4 vCPUs, summing to 3.2 min.", "r²SCAN single point (8 atoms, 500 k-points, spin-polarised, light settings): 46 s on 16 vCPUs (AMD EPYC).", "r²SCAN relaxation, 2 runs (4 atoms, 6 steps): 41 s (864 k-points) and 62 s (4,800 k-points) on 4 vCPUs.", "r²SCAN single point with band energies (4 atoms, 972 k-points, bands at 399 k-points): 13 s on 4 vCPUs (Intel Xeon 6975P-C).", "Together these used 33 vCPU-minutes."]}}